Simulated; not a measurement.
{"formula": "Ca3Ti2O7", "space_group": "Pbcn", "property": "band gap", "method": {"name": "HSE06, without phonons or spin–orbit coupling, but for the values that name the coupling", "program": "dft"}, "notes": ["HSE06's band edges were sought on its k-mesh, at points where the ground state's bands lie at or near their edges, and where its own levels pointed to a narrower gap. So a place that symmetry doesn't fix is usually taken from those bands, and is only rough.", "Coordinates of k are in the reciprocal axes of the conventional cell."], "values": {"band_gap_eV": 4.14, "gap_type": "indirect", "valence_top_at": "near k = (0.33, 0.5, 0.38)", "conduction_bottom_at": "Γ", "least_direct_gap_eV": 4.22, "least_direct_gap_at": "Γ", "band_gap_with_spin_orbit_eV": 4.14}, "measured": ["Measured on Ca3Ti2O7 (Cmc21): band gap 3.94 eV (single crystal, 300 K, optical absorption)."], "structure": {"cell": {"a": 19.368, "b": 5.44, "c": 5.439}, "sites": [["Ca", "4c", 0, 0.245, 0.25], ["Ca", "8d", 0.1874, 0.2598, 0.2068], ["Ti", "8d", 0.0998, 0.2521, 0.7318], ["O", "4c", 0, 0.8155, 0.25], ["O", "8d", 0.0857, 0.4633, 0.0376], ["O", "8d", 0.1111, 0.04, 0.4594], ["O", "8d", 0.1978, 0.3119, 0.7671]], "relaxed_in": "r²SCAN", "starting_structure": "a calculated one from the Open Quantum Materials Database"}, "ground_state": {"method": "r²SCAN", "program": "dft", "energy_above_hull_meV_per_atom": 13, "band_gap_eV": 2.98, "magnetic_order": "none"}, "notes_on_the_results": {"notes": ["Spin–orbit coupling doesn't change the gap in r²SCAN on this structure, and so is taken not to change HSE06's."], "on_the_method": {"known_error": "In our tests on 35 oxides of early transition metals to which it gave over 4 eV, HSE06's gap was always wider than the measured one, mostly an edge of absorption, by 1.0 eV on average."}}, "run_times": {"this_property": ["HSE06 single point with band energies (48 atoms, 18 k-points, bands at 8 k-points): 49 s on 32 vCPUs (AMD EPYC).", "r²SCAN+SOC single point with band energies (48 atoms, 18 k-points, with a search for the band edges over many further k-points): 63 s on 16 vCPUs (AMD EPYC).", "Together these used 43 vCPU-minutes.", "Of these, the runs added for a study of the band edges with spin–orbit coupling (methods run: r²SCAN+SOC) used 17 vCPU-minutes.", "A calculation may also rest on runs that weren't added for it."]}}